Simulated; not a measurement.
{"formula": "PrOBr", "space_group": "P4/nmm", "property": "refractive index and optical absorption", "method": {"name": "r²SCAN by independent particles, moved to HSE06's gap, without excitons, local fields, phonons or spin–orbit coupling", "program": "our DFT code"}, "notes": ["Local fields would lower the index and the absorption most for light polarised perpendicular to its layers. In our tests on four layered semiconductors, that index less the one within the layers was 0.2 to 0.6 too high, so a large birefringence may be half the real one, and a small one many times too small or of the wrong sign. The 4f electrons of Pr are held in the core, so every transition from or to them is missing, and the real crystal can absorb light below these onsets.", "The remaining notes are on the crystal's structure and ground state.", "Pr is calculated as trivalent, with its 4f electrons held in the core, so their moment and levels are left out. Its PAW file is pslibrary's, regenerated with an added f projector that was set by agreement with VASP.", "The gap in r²SCAN is usually too narrow, but the 4f levels that are left out, above all Pr's and Tb's, can really lie inside a wide gap, and make the real one narrower still."], "caution": "The crystal's structure or ground state is in some doubt; see the notes after the results.", "values": {"refractive_index_at_long_wavelengths": 2.04, "electronic_permittivity": 4.15, "refractive_index_at_589_nm": 2.08, "refractive_index_at_589_nm_by_polarisation": {"across c": 2.1, "along c": 2.04}, "birefringence_at_long_wavelengths": 0.065, "birefringence_at_589_nm": 0.068, "abbe_number": 35, "onset_of_direct_absorption_at_1_per_μm_eV": 6.1, "onset_above_band_gap_eV": 0.4, "onset_of_direct_absorption_at_10_per_μm_eV": 6.22, "direct_absorption_at_589_nm_per_μm": 0, "efficiency_of_an_ideal_solar_cell_0.5_μm_thick_by_direct_absorption_percent": 0.0}, "structure": {"origin_choice": 2, "cell": {"a": 4.088, "c": 7.762}, "sites": [["Pr", "2c", 0.25, 0.25, 0.1546], ["O", "2a", 0.75, 0.25, 0], ["Br", "2c", 0.25, 0.25, 0.6455]], "relaxed_in": "r²SCAN", "starting_structure": "a measured one from the Crystallography Open Database"}, "ground_state": {"method": "r²SCAN", "program": "our DFT code", "energy_above_hull_meV_per_atom": 0, "magnetic_order_without_4f_moments": "none"}, "notes_on_the_results": {"notes": ["Every transition is moved up by 0.71 eV, which makes the least direct gap 5.70 eV, as in HSE06. That is also its band gap.", "The transition across r²SCAN's least direct gap, at Γ, is forbidden or nearly so: its Kane energy 2|p|²/m is under 0.01 eV. The first transition at that point whose mean Kane energy is 1 eV or more lies 0.60 eV higher.", "Direct absorption that is under 1 per μm, but can still matter in a thick piece, begins at the least direct gap of 5.70 eV.", "Some polarisation reaches 1 per μm at 6.01 eV, and at 6.12 eV all of them do, a spread of 0.11 eV. By axis, it is first reached at 6.12 eV across c and 6.01 eV along c.", "Up to 13 eV, the mean ε₂, smoothed, has a peak of 9.5 at 8.7 eV.", "The onsets share the error of HSE06's gap. In our tests on crystals other than halides to which it gave 4 to 6 eV, HSE06 missed 14 measured band gaps by 0.4 eV on average, nearly always too narrow, and 28 edges of absorption by as much, either way.", "The remaining notes are on the crystal's structure and ground state.", "Its volume ends 5% larger than in the measured structure from which it began, which is beyond the usual error."], "on_the_method": {"known_error": "We have no test with 4f electrons held in the core, and in our tests on 54 other crystals with direct gaps over 1.2 eV, it missed the refractive index measured below the gap by 3% on average."}}, "run_times": {"this_property": ["Our DFT code, HSE06 single point with band energies (6 atoms, 75 k-points, bands at 7 k-points): 50 s on 16 vCPUs (AMD EPYC).", "Our DFT code, r²SCAN single point with independent-particle optics, 2 runs (6 atoms, 128 k-points): 6 s (1 k-point for the optics, 25 empty bands) and 38 s (36 empty bands) on 4 vCPUs (AMD EPYC).", "Together these used 16 vCPU-minutes."]}}